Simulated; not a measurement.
{"formula": "Sc2Ni3CuSi4", "space_group": "P-4m2", "property": "orbital make-up of the electronic states", "method": {"name": "r²SCAN, with Löwdin's projections of the states", "program": "our DFT code", "known_error": "In our tests on 61 crystals, our DFT code and VASP agreed within 0.05 eV on a centre and 1 point on a share nine times in ten, but another choice of orbitals often changes a share by 10 to 60% of itself, and typically moves a centre by 0.1 eV, or by 0.3 for an early metal's d and 0.7 for a metal's p."}, "notes": ["Our DFT code projects the states on free atoms' orbitals, made orthogonal by Löwdin's method, and our own script averages over energy, so counts and shares are approximate.", "A shell's centre is the mean energy of the middle 80% of its filled states, over all its element's atoms, and its marks are the means around their 10% and 90% points. Its count includes its share of the bonds, so a formally empty shell has one too.", "Energies are from the Fermi level, and states are counted down to −12 eV, or −17 for Sc 3d and Si 3p. A shell may have gaps between its marks, so its centre is a mean and needn't be a level. Weight in a distant band can pull a mark far out, and the centre too.", "Densities of states are of both spins, and are converged to about 5%, except beside narrow peaks and in dips. Those at the Fermi level are averaged over about 0.1 eV, so beside a steep edge they take in its tail.", "The rest of the states lies in shells that aren't named, such as most elements' outer s, or in no orbital, as between the atoms. Most metals' empty p shells aren't projected on, so their neighbours' counts and shares take in part of that weight.", "The d shell of Sc is wide enough to take in part of the neighbours' states, so its weight in the filled states and at the Fermi level can be too high."], "structure": {"cell": {"a": 3.801, "c": 9.55}, "sites": [["Sc", "2g", 0, 0.5, 0.2513], ["Ni", "1a", 0, 0, 0], ["Ni", "2g", 0, 0.5, 0.6291], ["Cu", "1b", 0.5, 0.5, 0], ["Si", "1c", 0.5, 0.5, 0.5], ["Si", "1d", 0, 0, 0.5], ["Si", "2g", 0, 0.5, 0.8605]], "relaxed_in": "r²SCAN", "starting_structure": "a calculated one from the Alexandria database"}, "values": {"filled_shells": {"Sc 3d": {"electrons_per_atom": 1.9, "centre_eV": -2.26, "lower_mark_eV": -6.7, "upper_mark_eV": -0.3}, "Ni 3d": {"electrons_per_atom": 8.9, "centre_eV": -2.63, "lower_mark_eV": -4.4, "upper_mark_eV": -1.2}, "Cu 3d": {"electrons_per_atom": 9.7, "centre_eV": -3.96, "lower_mark_eV": -5.0, "upper_mark_eV": -2.5}, "Si 3p": {"electrons_per_atom": 3.2, "centre_eV": -3.92, "lower_mark_eV": -7.5, "upper_mark_eV": -0.9}}, "states_at_the_fermi_level_per_eV_per_atom": 0.4, "mean_states_per_eV_per_atom_in_ranges_from_the_fermi_level": {"−1.5 to 0 eV": 0.6, "−0.3 to 0 eV": 0.45, "0 to 0.3 eV": 0.35, "0 to 1.5 eV": 0.33}, "shares_at_the_fermi_level_percent": {"Sc 3d": 30, "Ni 3d": 27, "Si 3p": 27, "Cu 3d": 3, "the rest": 12}, "states_at_the_fermi_level_per_eV_per_atom_of_its_element": {"Sc 3d": 0.6, "Ni 3d": 0.36, "Cu 3d": 0.13, "Si 3p": 0.27}}, "ground_state": {"method": "r²SCAN", "program": "our DFT code", "energy_above_hull_meV_per_atom": 0, "magnetic_order": "none"}, "notes_on_the_results": {"notes": ["Within 1.5 eV of the Fermi level the density of states, per eV and atom and averaged over about 0.1 eV, is highest (0.78) at −1.10 eV. Within 1.5 eV of the Fermi level it is lowest (0.17) at the upper end of that range."]}, "run_times": {"this_property": ["Our DFT code, r²SCAN single point with density of states (10 atoms, 324 k-points, 2,023-point k-mesh for the density of states): 25 s on 16 vCPUs (AMD EPYC)."]}}